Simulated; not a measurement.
{"material": "P4₂/n Hf₃Ge(100) on Pm-3m LaPb₃(100)", "family": "joints between two conductors", "design": {"substrate": "LaPb3", "film": "Hf3Ge", "fit": 1}, "method": "One abrupt interface between two stoichiometric slabs in vacuum, at 0 K, with the film strained to the substrate. Indices are on the axes of each space group's standard setting. Each crystal was relaxed beforehand in r²SCAN+rVV10 in VASP. The learned potential PET-MAD ranked its faces and endings, and with D3 chose the arrangement, and but for magnetic metals and some other magnets set the film's thinning and inner displacements and each slab's far face, which DFT holds as they are. r²SCAN+rVV10 in our DFT code (PAW, 480 eV, dipole correction) relaxed up to 6 Å on each side of the interface, and the same atoms of each slab alone, for up to three pairs of endings. The values are those of the pair with the highest work of separation less the cost of its two cuts, which is the potential's less what the bare slabs gain in DFT.", "check_against_measurements": {"summary": "The works were compared with published values for 30 pairs. The 6 pairs of solid elements, whose values rest on estimated surface energies, were 0.27 J/m² off (root mean square), but the 24 of a metal on a carbide, nitride or boride, mostly measured as liquid drops and then raised by 28% (the median by which the solid metals' calculated surface energies exceed their liquids' measured surface tensions), were 1.3 J/m² too high on average, and their differences hardly beat predicting none (1.15 against 1.26 J/m²). The work functions of 41 faces, nearly all of elements, were 0.31 eV off, and 0.11 eV too low on average. Works between other compounds, and the distance, are unchecked. About a fifth of the library was added after this comparison: most of its magnets, ordered alloys and semimetals, every crystal of over 24 atoms, and those with Pr, Nd or a noble gas.", "properties": {"work of separation": {"bar": "missed, with an error in a change of 1.18 J/m², against a bar of 0.45 and 1.44 for predicting no change", "least_change_taken_as_resolved": "1.45 J/m²"}, "contact potential": {"bar": "missed, with an error in a change of 0.41 eV, against a bar of 0.30 and 0.82 for predicting no change", "least_change_taken_as_resolved": "0.45 eV"}}}, "warnings": ["Only those faces of Hf₃Ge that have small cells were tried, so it may have one of lower energy.", "Nothing tests how far the two crystals would react in time, or whether this interface could be grown. Other faces, endings or oxygen contents can give very different values."], "caution": "Some of these results are doubtful; see the notes after them.", "substrate": {"formula": "LaPb3", "space_group": "Pm-3m", "lattice_lengths_A": [4.921, 4.921, 4.921], "face": "(100)", "cells_in_the_ending": 1, "outer_planes_before_relaxing": "Pb₂, LaPb at 2.5 Å", "on_the_relaxed_bare_face": "each element's outermost atom lies at a depth of 0.0 Å for Pb and 2.8 Å for La", "bare_work_function_eV": 4.13}, "film": {"formula": "Hf3Ge", "space_group": "P4_2/n", "lattice_lengths_A": [10.888, 10.888, 5.394], "face": "(100)", "cells_in_the_ending": 1, "outer_planes_before_relaxing": "Hf₂, Hf at 0.6 Å, HfGe at 1.2 Å, Hf at 1.5 Å", "on_the_relaxed_bare_face": "each element's outermost atom lies at a depth of 0.0 Å for Hf and 0.9 Å for Ge", "note": "The lattice lengths are the unstrained crystal's, and the bare levels the strained film's.", "bare_work_function_eV": 3.67}, "fit": "2 cells of Hf₃Ge(100) on 5 of LaPb₃(100), with [010] along [012], in 121.1 Å² and 156 atoms; the film is strained by +2.0% and +1.1% in the plane and −1.0% along its normal", "values": {"work_of_separation_J_per_m2": 2.34, "shortest_distance_across_A": 2.84, "contact_potential_eV": -0.46}, "standard_errors": {}, "definitions": {"work_of_separation_J_per_m2": "The energy to part the interface into two relaxed slabs, with the film still strained.", "shortest_distance_across_A": "The shortest distance between an atom of the substrate and one of the film.", "contact_potential_eV": "The film's work function less the substrate's, on the bare faces that join."}, "search": ["the learned potential PET-MAD, with D3's dispersion, relaxed 96 placings of 6 pairs of endings, and has a work of separation of 2.36 J/m² for this one", "LaPb₃ ends, before relaxing and in one cell of its face, in Pb₂, LaPb at 2.5 Å", "Hf₃Ge ends, before relaxing and in one cell of its face, in Hf₂, Hf at 0.6 Å, HfGe at 1.2 Å, Hf at 1.5 Å"], "other_endings": ["in the same DFT with LaPb₃ ending in LaPb, Pb₂ at 2.5 Å and Hf₃Ge ending in HfGe, HfGe at 0.8 Å, Hf₂ at 1.5 Å, Hf at 2.0 Å, which ranks 0.21 J/m² behind: contact potential +0.59 eV and work of separation 2.12 J/m², with a bare work function of 3.35 eV for LaPb₃, a bare work function of 3.94 eV for Hf₃Ge and Ge–Pb nearest across (its joined cell's furthest atom, of Pb, moved 2.25 Å; less sure, for a rearranged joined cell)", "in the same DFT with Hf₃Ge ending in HfGe, Hf₂ at 0.7 Å, Hf at 1.2 Å, HfGe at 1.8 Å, which ranks 0.24 J/m² behind: contact potential −0.42 eV and work of separation 2.02 J/m², with a bare work function of 3.71 eV for Hf₃Ge and Ge–Pb nearest across (its joined cell's furthest atom, of Pb, moved 2.16 Å; less sure, for a rearranged joined cell)"], "bonding": "shortest distance across 2.84 Å (Ge–Pb, the film's atom first); contacts within 1.17 times their covalent radii and 0.7 Å of both atoms' shortest: Ge–Pb 0.8 per nm² at 2.84 Å, Hf–Pb 27.3 per nm² at 2.84–3.55 Å", "structure": {"cell_A": [[4.921, 9.842, 0.0], [-9.842, 4.921, 0.0], [0.0, 0.0, 43.2]], "symbols": "La Pb Pb Pb La Pb Pb Pb La Pb Pb Pb La Pb Pb Pb La Pb Pb Pb La Pb Pb Pb La Pb Pb Pb La Pb Pb Pb La Pb Pb Pb La Pb Pb Pb La Pb Pb Pb La Pb Pb Pb La Pb Pb Pb La Pb Pb Pb La Pb Pb Pb Ge Hf Hf Ge Hf Hf Hf Hf Ge Hf Hf Ge Hf Hf Hf Hf Ge Hf Hf Ge Hf Hf Hf Hf Ge Hf Hf Ge Hf Hf Hf Hf Ge Hf Hf Ge Hf Hf Hf Hf Ge Hf Hf Ge Hf Hf Hf Hf Ge Hf Hf Ge Hf Hf Hf Hf Ge Hf Hf Ge Hf Hf Hf Hf Ge Hf Hf Ge Hf Hf Hf Hf Ge Hf Hf Ge Hf Hf Hf Hf Ge Hf Hf Ge Hf Hf Hf Hf Ge Hf Hf Ge Hf Hf Hf Hf", "substrate_atoms": 60, "positions_from_the_learned_potential_A": [[-4.93, 4.92, 7.05], [-2.47, 7.38, 6.82], [-4.92, 7.38, 9.31], [-2.46, 4.93, 9.31], [-4.92, 4.92, 11.75], [-2.46, 7.38, 11.75], [-4.92, 7.38, 14.21], [-2.46, 4.92, 14.21], [-4.81, 4.83, 16.68], [-2.4, 7.43, 16.39], [-6.69, 5.71, 19.11], [-2.39, 5.81, 19.0], [-4.93, 9.84, 7.05], [-2.47, 12.3, 6.82], [-4.92, 12.31, 9.31], [-2.46, 9.85, 9.31], [-4.92, 9.84, 11.75], [-2.46, 12.3, 11.75], [-4.92, 12.3, 14.21], [-2.46, 9.84, 14.21], [-4.94, 9.83, 16.6], [-2.51, 12.34, 16.66], [-5.09, 11.49, 19.46], [-2.77, 9.02, 19.1], [4.91, 9.84, 7.05], [-7.39, 7.38, 6.82], [-0.0, 2.46, 9.31], [-7.38, 4.93, 9.31], [0.0, 0.0, 11.75], [-7.38, 7.38, 11.75], [0.0, 2.46, 14.21], [-7.38, 4.92, 14.21], [-9.82, 4.94, 16.7], [-7.39, 7.34, 16.45], [-0.76, 2.77, 19.09], [-4.84, 14.66, 20.01], [-0.01, 4.92, 7.05], [2.45, 7.38, 6.82], [-0.0, 7.38, 9.31], [2.46, 4.93, 9.31], [0.0, 4.92, 11.75], [2.46, 7.38, 11.75], [-0.0, 7.38, 14.21], [2.46, 4.92, 14.21], [0.06, 4.96, 16.67], [2.46, 7.49, 16.71], [0.51, 7.47, 19.43], [-7.28, 9.19, 19.05], [-0.01, 9.84, 7.05], [-2.47, 2.46, 6.82], [-4.92, 2.46, 9.31], [2.46, 9.85, 9.31], [0.0, 9.84, 11.75], [-2.46, 2.46, 11.75], [-4.92, 2.46, 14.21], [2.46, 9.84, 14.21], [-0.08, 9.97, 17.03], [-2.52, 2.36, 16.56], [-0.94, 12.61, 19.6], [1.57, 10.89, 19.94], [-3.34, 8.1, 36.38], [-1.26, 6.27, 36.23], [-2.68, 3.38, 35.71], [-5.54, 4.0, 35.7], [-1.34, 9.39, 35.05], [2.15, 9.92, 34.77], [-4.18, 6.15, 34.69], [0.64, 6.94, 34.09], [-1.6, 5.06, 33.88], [0.19, 12.06, 33.78], [-6.49, 4.77, 33.01], [0.19, 9.35, 32.85], [-2.09, 7.49, 32.72], [-2.18, 10.69, 32.24], [-3.45, 4.47, 31.85], [-4.96, 7.58, 31.56], [-5.64, 2.94, 31.12], [1.4, 10.96, 30.99], [0.01, 8.18, 30.38], [-2.72, 8.78, 30.25], [-5.98, 5.43, 29.8], [-2.59, 6.1, 29.52], [-1.91, 11.21, 29.16], [-4.17, 3.19, 28.71], [0.58, 10.13, 28.49], [-4.67, 8.34, 28.37], [-1.6, 8.49, 27.61], [-1.93, 4.23, 27.5], [-2.1, 1.33, 27.27], [-4.36, 5.62, 26.83], [1.24, 8.27, 26.46], [-0.29, 11.41, 26.19], [-3.55, 8.03, 25.73], [-1.37, 6.18, 25.59], [-2.75, 3.39, 24.96], [-5.53, 4.05, 24.84], [-1.37, 9.28, 24.43], [2.12, 9.88, 24.16], [-4.08, 6.13, 23.7], [0.7, 6.89, 23.26], [-1.56, 5.01, 23.07], [0.17, 12.03, 22.94], [-6.49, 4.68, 22.17], [0.15, 9.34, 22.16], [-1.99, 7.49, 21.8], [-2.23, 10.71, 21.49], [-3.54, 4.39, 21.19], [-4.87, 7.42, 20.88], [1.58, 5.64, 36.38], [-6.18, 8.73, 36.23], [-7.6, 5.84, 35.71], [-0.62, 1.54, 35.7], [-6.26, 11.85, 35.05], [-2.78, 12.38, 34.77], [0.74, 3.69, 34.69], [-4.28, 9.41, 34.09], [-6.52, 7.52, 33.88], [-4.73, 14.52, 33.78], [-1.57, 2.31, 33.01], [-4.73, 11.81, 32.85], [-7.01, 9.95, 32.72], [2.74, 8.23, 32.24], [-8.37, 6.94, 31.85], [-0.03, 5.12, 31.56], [-0.72, 0.48, 31.12], [-3.52, 13.42, 30.99], [-4.91, 10.64, 30.38], [2.2, 6.32, 30.25], [-1.06, 2.97, 29.8], [-7.51, 8.56, 29.52], [3.01, 8.75, 29.16], [-9.09, 5.65, 28.71], [-4.34, 12.59, 28.49], [0.25, 5.87, 28.37], [-6.52, 10.95, 27.61], [-6.85, 6.69, 27.5], [-7.03, 3.79, 27.27], [0.57, 3.16, 26.83], [-3.68, 10.73, 26.46], [-5.21, 13.88, 26.2], [1.36, 5.6, 25.73], [-6.27, 8.67, 25.63], [-7.64, 5.87, 24.97], [-0.62, 1.59, 24.87], [-6.33, 11.77, 24.43], [-2.76, 12.33, 24.17], [0.84, 3.7, 23.76], [-4.18, 9.31, 23.31], [-6.4, 7.53, 23.13], [-4.74, 14.51, 23.04], [-1.5, 2.21, 22.16], [-4.69, 11.81, 22.27], [-6.89, 10.01, 21.92], [2.76, 8.28, 21.53], [-8.29, 7.12, 21.27], [0.05, 4.89, 20.94]], "relaxed_positions_A": [[-4.93, 4.92, 7.05], [-2.47, 7.38, 6.82], [-4.92, 7.38, 9.31], [-2.46, 4.93, 9.31], [-4.92, 4.92, 11.75], [-2.46, 7.38, 11.75], [-4.92, 7.38, 14.21], [-2.46, 4.92, 14.21], [-4.82, 4.82, 16.65], [-2.42, 7.43, 16.4], [-6.49, 5.72, 19.23], [-2.37, 5.9, 19.08], [-4.93, 9.84, 7.05], [-2.47, 12.3, 6.82], [-4.92, 12.31, 9.31], [-2.46, 9.85, 9.31], [-4.92, 9.84, 11.75], [-2.46, 12.3, 11.75], [-4.92, 12.3, 14.21], [-2.46, 9.84, 14.21], [-4.91, 9.83, 16.61], [-2.46, 12.3, 16.66], [-5.13, 11.47, 19.49], [-2.66, 9.08, 19.12], [4.91, 9.84, 7.05], [-7.39, 7.38, 6.82], [-0.0, 2.46, 9.31], [-7.38, 4.93, 9.31], [0.0, 0.0, 11.75], [-7.38, 7.38, 11.75], [0.0, 2.46, 14.21], [-7.38, 4.92, 14.21], [-9.82, 4.92, 16.67], [-7.36, 7.33, 16.51], [-0.76, 2.77, 19.14], [-4.81, 14.64, 20.04], [-0.01, 4.92, 7.05], [2.45, 7.38, 6.82], [-0.0, 7.38, 9.31], [2.46, 4.93, 9.31], [0.0, 4.92, 11.75], [2.46, 7.38, 11.75], [0.0, 7.38, 14.21], [2.46, 4.92, 14.21], [0.07, 4.94, 16.67], [2.47, 7.44, 16.66], [0.55, 7.48, 19.56], [-7.32, 9.22, 19.11], [-0.01, 9.84, 7.05], [-2.47, 2.46, 6.82], [-4.92, 2.46, 9.31], [2.46, 9.85, 9.31], [0.0, 9.84, 11.75], [-2.46, 2.46, 11.75], [-4.92, 2.46, 14.21], [2.46, 9.84, 14.21], [-0.02, 9.92, 16.91], [-2.47, 2.41, 16.56], [-0.91, 12.57, 19.7], [1.6, 10.9, 19.89], [-3.37, 8.1, 36.4], [-1.29, 6.27, 36.25], [-2.71, 3.38, 35.73], [-5.57, 4.0, 35.72], [-1.37, 9.39, 35.07], [2.12, 9.92, 34.79], [-4.21, 6.15, 34.71], [0.62, 6.95, 34.11], [-1.62, 5.06, 33.9], [0.16, 12.06, 33.8], [-6.52, 4.78, 33.03], [0.17, 9.35, 32.87], [-2.11, 7.49, 32.74], [-2.21, 10.7, 32.26], [-3.48, 4.48, 31.87], [-4.98, 7.58, 31.59], [-5.66, 2.94, 31.15], [1.38, 10.96, 31.01], [-0.02, 8.18, 30.41], [-2.75, 8.78, 30.27], [-6.01, 5.43, 29.82], [-2.62, 6.1, 29.55], [-1.94, 11.21, 29.18], [-4.19, 3.19, 28.74], [0.55, 10.13, 28.51], [-4.7, 8.34, 28.39], [-1.63, 8.49, 27.64], [-1.95, 4.23, 27.52], [-2.13, 1.33, 27.29], [-4.38, 5.62, 26.85], [1.21, 8.27, 26.48], [-0.33, 11.41, 26.22], [-3.59, 8.03, 25.77], [-1.39, 6.19, 25.61], [-2.78, 3.39, 24.98], [-5.54, 4.06, 24.85], [-1.42, 9.27, 24.44], [2.09, 9.9, 24.19], [-4.1, 6.15, 23.72], [0.67, 6.93, 23.3], [-1.59, 5.03, 23.1], [0.16, 12.06, 22.91], [-6.53, 4.67, 22.19], [0.13, 9.39, 22.19], [-2.01, 7.52, 21.87], [-2.31, 10.7, 21.56], [-3.57, 4.45, 21.2], [-4.83, 7.53, 20.92], [1.55, 5.64, 36.4], [-6.21, 8.73, 36.25], [-7.63, 5.84, 35.73], [-0.65, 1.54, 35.72], [-6.29, 11.85, 35.07], [-2.8, 12.39, 34.79], [0.71, 3.69, 34.71], [-4.31, 9.41, 34.11], [-6.54, 7.52, 33.9], [-4.76, 14.52, 33.8], [-1.6, 2.32, 33.03], [-4.76, 11.81, 32.87], [-7.03, 9.95, 32.74], [2.71, 8.24, 32.26], [-8.4, 6.94, 31.87], [-0.06, 5.12, 31.59], [-0.74, 0.48, 31.15], [-3.54, 13.42, 31.01], [-4.94, 10.64, 30.41], [2.17, 6.32, 30.27], [-1.09, 2.97, 29.82], [-7.54, 8.56, 29.55], [2.98, 8.75, 29.18], [-9.12, 5.66, 28.74], [-4.37, 12.59, 28.51], [0.22, 5.88, 28.39], [-6.55, 10.95, 27.64], [-6.87, 6.69, 27.52], [-7.05, 3.79, 27.29], [0.54, 3.16, 26.85], [-3.71, 10.73, 26.48], [-5.25, 13.87, 26.22], [1.33, 5.6, 25.76], [-6.31, 8.66, 25.63], [-7.68, 5.87, 24.99], [-0.64, 1.61, 24.88], [-6.36, 11.77, 24.44], [-2.79, 12.36, 24.21], [0.82, 3.72, 23.77], [-4.24, 9.36, 23.38], [-6.43, 7.53, 23.12], [-4.74, 14.52, 23.04], [-1.54, 2.19, 22.16], [-4.71, 11.86, 22.27], [-6.91, 10.05, 21.96], [2.75, 8.35, 21.56], [-8.32, 7.11, 21.26], [0.04, 4.88, 21.0]], "largest_force_eV_per_A": 0.053}, "notes_on_the_results": {"warnings": ["The joined cell has rearranged, moving an atom of Pb in LaPb₃ by 2.5 Å, and another search could end elsewhere."]}, "run_times": ["structure search with the learned potential PET-MAD and D3 (156 atoms): 360 s on 16 vCPUs (Intel Xeon).", "r²SCAN+rVV10 relaxation of a slab in our DFT code, 8 runs (60 to 156 atoms): 66 to 1,208 s each on 16 vCPUs (Intel Xeon).", "r²SCAN+rVV10 single point of a slab in our DFT code, 3 runs (156 atoms): 391 to 1,167 s each on 60 vCPUs (AMD EPYC, Intel Xeon).", "r²SCAN+rVV10 single point of a slab in our DFT code, 5 runs (60 to 96 atoms): 45 to 580 s each on 16 vCPUs (AMD EPYC, Intel Xeon)."]}